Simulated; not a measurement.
{"formula": "CrSi", "space_group": "P2_13", "property": "phonon-limited electrical resistivity", "method": {"name": "An attempt at harmonic phonons and their coupling to the electrons by linear response in r²SCAN, without spin–orbit coupling, and then at the Boltzmann equation, whose result our own script scales to the converged plasma energy", "program": "dft", "known_error": "In our tests it gave 0.35 to 1.6 times the measured resistivities of 37 compounds, and typically 0.85 times."}, "notes": ["Spin fluctuations are left out, and if they are strong here they would add to the resistivity.", "The remaining notes are on the crystal's structure and ground state.", "r²SCAN puts the magnetic metals Cr, Fe and Co too low in energy beside many of their compounds, so one that has been made can seem unstable, most of all where that element is among its competing phases.", "r²SCAN can give a metal moments that are too large, or that the real one lacks, and can choose the wrong order."], "caution": "Some of these results are doubtful; see the notes after them.", "values": {"resistivity_300K_microohm_cm": null}, "structure": {"cell": {"a": 4.621}, "sites": [["Cr", "4a", 0.1114, 0.1114, 0.1114], ["Si", "4a", 0.4039, 0.4039, 0.4039]], "relaxed_in": "r²SCAN", "starting_structure": "a measured one from the Crystallography Open Database"}, "ground_state": {"method": "r²SCAN", "program": "dft", "energy_above_hull_meV_per_atom": 70, "magnetic_order": "ferrimagnetic", "kind_of_order_is_decided_in_this_method": false}, "notes_on_the_results": {"notes": ["No value is given. The ground state has moments, which a run in PBEsol didn't keep, and this calculation is of the crystal without them.", "The run's numbers follow all the same. They may be far off.", "The DFT code relaxed the crystal again in r²SCAN, where its volume is 4.1% smaller. Linear response gave its harmonic phonons and their coupling to the electrons, on a mesh that stands for a supercell 14 Å wide. The electrons' smearing of 0.4 eV, with which the phonons were calculated, can hide a weak charge-density wave. For the sums over the Fermi surface, the phonons and their coupling were interpolated onto a much denser mesh.", "By the Boltzmann equation, phonons give a perfect crystal 103 μΩ cm at 300 K.", "Carriers, in r²SCAN: a plasma energy of 3.19 eV, 0.92 states per eV per atom at the Fermi level, and a root mean square speed of 0.22 × 10⁶ m/s.", "Scattering: λ = 0.88, and λ_tr = 0.95 with each collision counted by how much it turns the current. Half of λ_tr comes from phonons under 17.1 meV. The lifetime, by Drude's formula, is 4.65 fs.", "In μΩ cm, the resistivity is 1207 λ_tr over the square of the plasma energy in eV, times 0.94 for how fully 300 K excites the phonons, and times 0.98 for the rest: the current favours the states that scatter least, and the bands change within kT of the Fermi level. With only the temperature and the phonons' excitation changed, as in Ziman's formula, it rises by 0.376% per K at 300 K, and falls to 15 μΩ cm at 77 K, where that formula errs high. Half of the resistivity at 77 K comes from phonons under 13.8 meV.", "The mean free path, weighted by the current, is 1.12 nm. That is so short that a real crystal's resistivity would begin to saturate, below this value. A square wire 8 nm wide along an edge of the cubic cell would have 111 μΩ cm, if its walls scatter every electron diffusely. Wires in other directions may differ: in our two tests on cubic metals, they gave up to 7% more in NiAl, and about twice as much in ReO₃.", "By Drude's formula, the resistivity is scaled from the plasma energy on the Fermi surface's mesh to the converged one. The mean free path isn't scaled, and its change with the mesh isn't given. With an eighth of the points on the mesh for the Fermi surface, the resistivity comes out 7% higher, and the wire's differs by 2%. That is usually mostly the coarser mesh's own error, and no error bar. The full mesh's density of states is within 3% of the converged one. The phonons' own mesh wasn't refined. The phonons were calculated directly at none of the wavevectors that would double the primitive cell, so an instability there could be missed.", "The remaining notes are on the crystal's structure and ground state.", "The magnetic order is undecided, since the lowest states are too close to rank with confidence.", "In its magnetic order, a distortion strains the crystal by up to 0.7% and shifts atoms by up to 0.05 Å, which is averaged out in the structure that is given."]}, "run_times": {"this_property": ["r²SCAN single point, 2 runs (8 atoms): 5 s (5×5×5 k-mesh) and 11 s (1,024 k-points) on 4 vCPUs (AMD EPYC).", "r²SCAN relaxation (8 atoms, 432 k-points, 6 steps): 15 s on 4 vCPUs (AMD EPYC).", "r²SCAN DFPT electron–phonon coupling with its ground state, Boltzmann resistivity and Eliashberg equations (8 atoms, 6×6×6 k-mesh, 3×3×3 q-mesh, 18×18×18 fine k- and q-mesh): 69 min on 16 vCPUs (AMD EPYC).", "Together these used 18 vCPU-hours."]}}